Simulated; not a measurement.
{"formula": "RbAg3Cd4F12", "space_group": "Im-3", "property": "effective masses", "method": {"name": "r²SCAN without spin–orbit coupling or phonons, as the bare bands' conductivity masses, averaged over each edge's carriers at 300 K", "program": "The DFT code and BoltzTraP2 26.3.1"}, "notes": ["The distance to the next band is the least at one k-point, among the states within 0.1 eV of the edge.", "A density-of-states mass gives the effective density of states at 300 K, and can lie under the conductivity mass where a band isn't parabolic.", "The remaining notes are on the crystal's structure and ground state.", "r²SCAN puts Cu's and Ag's filled d levels too high, so such a compound's gap is typically 1 to 2 eV too narrow, and can close."], "caution": "Some of these results are doubtful; see the notes after them.", "values": {"electron_mass_mₑ": 0.46, "electron_density_of_states_mass_mₑ": 0.46, "effective_density_of_conduction_states_at_300_K_per_cm3": 7.9e+18, "conduction_bottom_at": "Γ", "distance_to_the_next_conduction_band_eV": 3.82, "hole_mass_mₑ": 31, "hole_density_of_states_mass_mₑ": 24, "effective_density_of_valence_states_at_300_K_per_cm3": 3e+21, "valence_top_at": "Γ", "distance_to_the_next_valence_band_eV": 0.0}, "structure": {"cell": {"a": 8.517}, "sites": [["Rb", "2a", 0, 0, 0], ["Ag", "6b", 0, 0.5, 0.5], ["Cd", "8c", 0.25, 0.25, 0.25], ["F", "24g", 0, 0.1904, 0.2961]], "relaxed_in": "r²SCAN", "starting_structure": "a calculated one from the Alexandria database"}, "ground_state": {"method": "r²SCAN", "program": "dft", "energy_above_hull_meV_per_atom": 30, "magnetic_order": "none"}, "notes_on_the_results": {"notes": ["Three bands meet at the valence top, to within 5 meV.", "The gap of these bands, 1.55 eV, is well under HSE06's with spin–orbit coupling, 3.00, so their edges may be other states than the real ones, or have other shapes."], "on_the_method": {"known_error": "We have no test on bands as narrow as its holes', whose masses depend strongly on the functional, and whose real carriers often hop as small polarons."}}, "run_times": {"this_property": ["r²SCAN single point with band energies, 3 runs (20 atoms, 3×3×3 k-mesh): from 16 s (bands at 18 k-points) to 29 s (bands at 32 k-points) on 4 vCPUs (Intel Xeon), summing to 65 s.", "r²SCAN single point with band energies, 2 runs (20 atoms, 3×3×3 k-mesh, bands at 320 k-points): 10 to 44 s each on 16 vCPUs.", "BoltzTraP2, band interpolation and Boltzmann transport (20 atoms, 4 bands, 65 irreducible k-points): 4 s on 4 vCPUs (Intel Xeon).", "Together these used 19 vCPU-minutes."]}}